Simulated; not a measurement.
{"formula": "NiPtBi", "space_group": "P-3m1", "property": "relaxed structure and formation energy", "method": {"name": "r²SCAN+rVV10", "program": "dft", "known_error": "On layered crystals in our tests, it missed measured formation enthalpies by 0.08 eV per atom and volumes by 1.9% on average. Its competing phases and elements may have used any of our builds. Put on one zero, their energies agreed within 0.13 meV per atom in nine of ten, but about one magnetic run in fifty ended in another state."}, "notes": ["A learned potential took the relaxation's first steps, and DFT finished it. No distortion of lower symmetry was looked for, except any that an order of spins or orbitals brings, so the crystal may be unstable against one.", "The hull is built from a list of measured and predicted phases of these elements, in the same method. Most of those were relaxed by a learned potential and then loosely by DFT, which in a few left the potential's cell as it was.", "In our tests the cohesive energies of 22 transition metals missed by 0.4 eV per atom on average, and a compound carries its elements' errors in proportion.", "Without spin–orbit coupling, which lowers free atoms of Tl, Pb, Bi and Po, the cohesive energy is too high.", "The states at the Fermi level are averaged over about 0.1 eV.", "The formation energy is relative to ferromagnetic fcc Ni, fcc Pt and rhombohedral Bi.", "Our list of phases has no other structure of this formula, so none was compared."], "caution": "Some of these results are doubtful; see the notes after them.", "structure": {"cell": {"a": 4.04, "c": 8.304}, "sites": [["Ni", "2d", "1/3", "2/3", 0.0158], ["Pt", "2c", 0, 0, 0.1591], ["Bi", "2d", "1/3", "2/3", 0.6715]], "relaxed_in": "r²SCAN+rVV10", "before_relaxation": {"source": "a calculated one from the Alexandria database", "space_group": "P-3m1", "cell": {"a": 4.117, "c": 8.397}, "sites": [["Ni", "2d", "1/3", "2/3", 0.0195], ["Pt", "2c", 0, 0, 0.1589], ["Bi", "2d", "1/3", "2/3", 0.676]]}}, "values": {"formation_energy_eV_per_atom": -0.081, "energy_above_hull_meV_per_atom": 109, "cohesive_energy_eV_per_atom": 4.61, "band_gap_eV": 0.0, "states_at_fermi_level_per_eV_per_atom": 0.62, "unenhanced_sommerfeld_coefficient_mJ_per_K2_per_mol_of_atoms": 1.46, "density_g_per_cm3": 13.1, "volume_Å3_per_atom": 19.56, "magnetic_order": "ferromagnetic", "kind_of_order_is_decided_in_this_method": false, "net_moment_μB_per_formula_unit": 0.37, "formation_energy_with_spin_orbit_eV_per_atom": -0.034, "band_gap_with_spin_orbit_eV": 0.0, "states_at_fermi_level_with_spin_orbit_per_eV_per_atom": 0.68, "dimensions_of_bonding": 2, "is_polar": false, "nearest_neighbours_Å": {"Ni–Ni": 2.35, "Ni–Pt": 2.62, "Pt–Bi": 2.72}, "neighbours": {"Ni": "3 Ni at 2.35 Å, 6 Pt (3 at 2.62 and 3 at 2.75 Å) and 1 Bi at 2.86 Å", "Pt": "6 Ni (3 at 2.62 and 3 at 2.75 Å), 1 Pt at 2.64 Å and 3 Bi at 2.72 Å", "Bi": "3 Pt at 2.72 Å and 1 Ni at 2.86 Å"}, "shortest_distances_of_other_pairs_Å": {"Bi–Bi": 3.68}, "lowest_mixture_of_other_formulas": [{"formula": "Ni3Pt", "space_group": "Pm-3m", "share_of_atoms": 0.444, "formation_energy_eV_per_atom": -0.086, "structure_is_from": "the Materials Project"}, {"formula": "PtBi2", "space_group": "Pbca", "share_of_atoms": 0.333, "formation_energy_eV_per_atom": -0.274, "structure_is_from": "the Materials Project"}, {"formula": "PtBi", "space_group": "P6_3/mmc", "share_of_atoms": 0.222, "formation_energy_eV_per_atom": -0.27, "structure_is_from": "the Materials Project"}], "energy_above_that_mixture_meV_per_atom": 109}, "notes_on_the_results": {"notes": ["The values with spin–orbit coupling rest on a further run, with no atom moved and the spins started along c. All the others leave it out. In our tests on four compounds of Pb, formation energies lay 0.12 eV per atom below measured enthalpies on average without the coupling, and 0.03 below with it. The coupling's change in the states at the Fermi level is only rough, above all near a band's edge, since its tetrahedra aren't corrected for the bands' curvature.", "The strongest bonds, judged by their lengths, form layers, and the shortest contact between those is Bi–Bi at 3.68 Å.", "The magnetic order is undecided, since the lowest states are too close to rank with confidence. DFT often gives a metal weak moments that the real one lacks, so this one's may not be real."]}, "run_times": {"relaxation_and_ground_state": ["The learned potential PET-OMat, first guess at the structure, which DFT may not use (6 atoms): 11 s on 4 vCPUs (AMD EPYC).", "r²SCAN+rVV10 single point, 5 runs (6 atoms): from 7 s (450 k-points, light settings) to 15 s (500 k-points, spin-polarised, light settings) on 4 vCPUs (AMD EPYC), summing to 56 s.", "r²SCAN+rVV10 single point (12 atoms, 225 k-points, spin-polarised, light settings): 9 s on 16 vCPUs (AMD EPYC).", "r²SCAN+rVV10 relaxation, 4 runs (spin-polarised): from 14 s (6 atoms, 405 k-points, 7 steps) to 37 s (6 atoms, 882 k-points, 5 steps) on 16 vCPUs, summing to 82 s.", "r²SCAN+rVV10 single point (6 atoms, 450 k-points, spin-polarised, light settings): 2.1 min on 4 vCPUs (AMD EPYC).", "r²SCAN+rVV10 single point, 6 runs (spin-polarised, light settings): from 34 s (12 atoms, 225 k-points) to 3.1 min (24 atoms, 144 k-points) on 16 vCPUs (AMD EPYC), summing to 7.3 min.", "r²SCAN+rVV10 single point with band energies (6 atoms, 882 k-points, bands at 202 k-points, spin-polarised): 14 s on 16 vCPUs (AMD EPYC).", "r²SCAN+rVV10 single point with density of states (6 atoms, 196 k-points, 1,568-point k-mesh for the density of states, spin-polarised): 14 s on 16 vCPUs (AMD EPYC).", "r²SCAN+rVV10+SOC single point with density of states (6 atoms, 196 k-points, 1,568-point k-mesh for the density of states): 22 s on 16 vCPUs (AMD EPYC).", "Together these used 2.8 vCPU-hours."]}}